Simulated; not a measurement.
{"formula": "Zr6Co23", "space_group": "Fm-3m", "property": "shifts of the vibrations at Γ with pressure", "method": {"name": "harmonic modes at Γ, from force constants by displacements in r²SCAN, in cells with 2% less and more volume, with the shape and atoms relaxed, in the same magnetic order", "program": "The DFT code, with our own scripts for the modes and their slopes", "known_error": "In our only test on a metal, Sb, the slope was nearly twice the measured one, while in 14 insulators without moments, half of 62 measured slopes, all under 10 cm⁻¹ per GPa, were met within 0.4."}, "notes": ["A Grüneisen parameter is −d ln ν/d ln V, and a slope is that times the frequency over the bulk modulus, both at zero pressure and 0 K.", "In our tests, two codes' Grüneisen parameters differed by up to 0.15 for lines above 170 cm⁻¹, and mostly by up to 0.4 for those from 90 to 150, and none under 90 was compared. For a line near 90 cm⁻¹ that pressure softens fast, they were −5.9 and −4.4.", "In our tests on 20 non-magnetic metals in r²SCAN, 1.5 times the k-points along each axis changed the highest line's Grüneisen parameter by 3% or less in 18, and by 10 and 14% in the other two.", "The k-points can move a metal's low modes far: in our tests a denser mesh raised one by half in one metal, and made a large imaginary one real in another.", "The remaining notes are on the crystal's structure and ground state.", "r²SCAN can give a metal moments that are too large, or that the real one lacks, and can choose the wrong order."], "caution": "Some of these results are doubtful; see the notes after them.", "structure": {"cell": {"a": 11.482}, "sites": [["Zr", "24e", 0.2884, 0, 0], ["Co", "4a", 0, 0, 0], ["Co", "24d", 0, 0.25, 0.25], ["Co", "32f", 0.1221, 0.1221, 0.1221], ["Co", "32f", 0.3259, 0.3259, 0.3259]], "relaxed_in": "r²SCAN", "starting_structure": "a measured one from the Crystallography Open Database"}, "values": {"highest_mode_slope_cm-1_per_GPa": 3.8, "highest_mode_gruneisen_parameter": 2.07, "least_gruneisen_parameter_of_modes_from_50_cm-1": 0.97, "modes": [{"frequency_cm-1": 99, "symmetry": "Eg", "allowed_in": "Raman", "gruneisen_parameter": 1.7, "slope_cm-1_per_GPa": 1.0, "kinetic_energy_and_motion": "Zr 74%, Co 26%"}, {"frequency_cm-1": 125, "symmetry": "T2u", "allowed_in": "neither Raman nor infrared", "gruneisen_parameter": 1.6, "slope_cm-1_per_GPa": 1.2, "kinetic_energy_and_motion": "Co 72%, Zr 28%"}, {"frequency_cm-1": 126, "symmetry": "T1g", "allowed_in": "neither Raman nor infrared", "gruneisen_parameter": 2.0, "slope_cm-1_per_GPa": 1.4, "kinetic_energy_and_motion": "Zr 73%, Co 27%"}, {"frequency_cm-1": 135, "symmetry": "T2g", "allowed_in": "Raman", "gruneisen_parameter": 2.1, "slope_cm-1_per_GPa": 1.6, "kinetic_energy_and_motion": "Zr 62%, Co 38%"}, {"frequency_cm-1": 136, "symmetry": "T1u", "allowed_in": "infrared", "gruneisen_parameter": 1.6, "slope_cm-1_per_GPa": 1.3, "kinetic_energy_and_motion": "Zr 60%, Co 40%"}, {"frequency_cm-1": 154, "symmetry": "T2u", "allowed_in": "neither Raman nor infrared", "gruneisen_parameter": 1.6, "slope_cm-1_per_GPa": 1.4, "kinetic_energy_and_motion": "Zr 56%, Co 44%"}, {"frequency_cm-1": 155, "symmetry": "T1u", "allowed_in": "infrared", "gruneisen_parameter": 1.9, "slope_cm-1_per_GPa": 1.7, "kinetic_energy_and_motion": "Zr 62%, Co 38%"}, {"frequency_cm-1": 160, "symmetry": "A1g", "allowed_in": "Raman", "gruneisen_parameter": 2.2, "slope_cm-1_per_GPa": 2.0, "kinetic_energy_and_motion": "Zr 99%"}, {"frequency_cm-1": 160, "symmetry": "Eu", "allowed_in": "neither Raman nor infrared", "gruneisen_parameter": 1.8, "slope_cm-1_per_GPa": 1.7, "kinetic_energy_and_motion": "Co 100%"}, {"frequency_cm-1": 162, "symmetry": "T1u", "allowed_in": "infrared", "gruneisen_parameter": 1.7, "slope_cm-1_per_GPa": 1.6, "kinetic_energy_and_motion": "Co 95%"}, {"frequency_cm-1": 170, "symmetry": "T2g", "allowed_in": "Raman", "gruneisen_parameter": 1.51, "slope_cm-1_per_GPa": 1.5, "kinetic_energy_and_motion": "Co 96%"}, {"frequency_cm-1": 172, "symmetry": "Eu", "allowed_in": "neither Raman nor infrared", "gruneisen_parameter": 1.32, "slope_cm-1_per_GPa": 1.3, "kinetic_energy_and_motion": "Co 100%"}, {"frequency_cm-1": 176, "symmetry": "T1g", "allowed_in": "neither Raman nor infrared", "gruneisen_parameter": 1.38, "slope_cm-1_per_GPa": 1.4, "kinetic_energy_and_motion": "Co 80%, Zr 20%"}, {"frequency_cm-1": 179, "symmetry": "T2u", "allowed_in": "neither Raman nor infrared", "gruneisen_parameter": 0.97, "slope_cm-1_per_GPa": 1.0, "kinetic_energy_and_motion": "Co 99%"}, {"frequency_cm-1": 188, "symmetry": "T1u", "allowed_in": "infrared", "gruneisen_parameter": 1.19, "slope_cm-1_per_GPa": 1.3, "kinetic_energy_and_motion": "Co 88%"}, {"frequency_cm-1": 201, "symmetry": "T2g", "allowed_in": "Raman", "gruneisen_parameter": 1.78, "slope_cm-1_per_GPa": 2.1, "kinetic_energy_and_motion": "Co 72%, Zr 28%"}, {"frequency_cm-1": 203, "symmetry": "Eg", "allowed_in": "Raman", "gruneisen_parameter": 1.84, "slope_cm-1_per_GPa": 2.1, "kinetic_energy_and_motion": "Co 75%, Zr 25%"}, {"frequency_cm-1": 205, "symmetry": "A2u", "allowed_in": "neither Raman nor infrared", "gruneisen_parameter": 1.67, "slope_cm-1_per_GPa": 2.0, "kinetic_energy_and_motion": "Co 100%"}, {"frequency_cm-1": 209, "symmetry": "T1u", "allowed_in": "infrared", "gruneisen_parameter": 1.17, "slope_cm-1_per_GPa": 1.4, "kinetic_energy_and_motion": "Co 99%"}, {"frequency_cm-1": 211, "symmetry": "T2g", "allowed_in": "Raman", "gruneisen_parameter": 1.53, "slope_cm-1_per_GPa": 1.9, "kinetic_energy_and_motion": "Co 95%"}, {"frequency_cm-1": 227, "symmetry": "T2u", "allowed_in": "neither Raman nor infrared", "gruneisen_parameter": 1.81, "slope_cm-1_per_GPa": 2.4, "kinetic_energy_and_motion": "Co 100%"}, {"frequency_cm-1": 228, "symmetry": "T1g", "allowed_in": "neither Raman nor infrared", "gruneisen_parameter": 1.86, "slope_cm-1_per_GPa": 2.5, "kinetic_energy_and_motion": "Co 94%"}, {"frequency_cm-1": 229, "symmetry": "T1u", "allowed_in": "infrared", "gruneisen_parameter": 1.63, "slope_cm-1_per_GPa": 2.2, "kinetic_energy_and_motion": "Co 77%, Zr 23%"}, {"frequency_cm-1": 238, "symmetry": "T1u", "allowed_in": "infrared", "gruneisen_parameter": 1.86, "slope_cm-1_per_GPa": 2.6, "kinetic_energy_and_motion": "Co 93%"}, {"frequency_cm-1": 246, "symmetry": "A1g", "allowed_in": "Raman", "gruneisen_parameter": 1.58, "slope_cm-1_per_GPa": 2.2, "kinetic_energy_and_motion": "Co 99%"}, {"frequency_cm-1": 257, "symmetry": "T1u", "allowed_in": "infrared", "gruneisen_parameter": 2.24, "slope_cm-1_per_GPa": 3.3, "kinetic_energy_and_motion": "Co 98%"}, {"frequency_cm-1": 260, "symmetry": "T2u", "allowed_in": "neither Raman nor infrared", "gruneisen_parameter": 2.0, "slope_cm-1_per_GPa": 3.0, "kinetic_energy_and_motion": "Co 86%"}, {"frequency_cm-1": 273, "symmetry": "Eg", "allowed_in": "Raman", "gruneisen_parameter": 1.86, "slope_cm-1_per_GPa": 2.9, "kinetic_energy_and_motion": "Co 99%"}, {"frequency_cm-1": 279, "symmetry": "A2u", "allowed_in": "neither Raman nor infrared", "gruneisen_parameter": 1.64, "slope_cm-1_per_GPa": 2.6, "kinetic_energy_and_motion": "Co 100%"}, {"frequency_cm-1": 284, "symmetry": "A2u", "allowed_in": "neither Raman nor infrared", "gruneisen_parameter": 1.76, "slope_cm-1_per_GPa": 2.9, "kinetic_energy_and_motion": "Co 100%"}, {"frequency_cm-1": 294, "symmetry": "T2g", "allowed_in": "Raman", "gruneisen_parameter": 1.63, "slope_cm-1_per_GPa": 2.8, "kinetic_energy_and_motion": "Co 100%"}, {"frequency_cm-1": 298, "symmetry": "A1g", "allowed_in": "Raman", "gruneisen_parameter": 1.36, "slope_cm-1_per_GPa": 2.3, "kinetic_energy_and_motion": "Co 100%"}, {"frequency_cm-1": 317, "symmetry": "T1u", "allowed_in": "infrared", "gruneisen_parameter": 2.01, "slope_cm-1_per_GPa": 3.7, "kinetic_energy_and_motion": "Co 100%"}, {"frequency_cm-1": 317, "symmetry": "Eu", "allowed_in": "neither Raman nor infrared", "gruneisen_parameter": 2.07, "slope_cm-1_per_GPa": 3.8, "kinetic_energy_and_motion": "Co 100%"}], "bulk_modulus_GPa": 173}, "ground_state": {"method": "r²SCAN", "program": "dft", "energy_above_hull_meV_per_atom": 0, "magnetic_order": "ferromagnetic"}, "notes_on_the_results": {"notes": ["If it's really a metal, free electrons largely hide the infrared lines.", "A separate calculation of its harmonic spectrum, by frozen waves, found no imaginary mode at its own wavevectors."]}, "run_times": {"this_property": ["r²SCAN relaxation in a fixed cell, 3 runs (29 atoms, 6×6×6 k-mesh, spin-polarised, 3 steps): 44 to 51 s each on 16 vCPUs (AMD EPYC), summing to 2.4 min.", "r²SCAN finite-difference Γ-point phonons with their ground state, 3 runs (29 atoms, 6×6×6 k-mesh, spin-polarised): 27 min to 1.8 h each on 16 vCPUs, summing to 2.8 h.", "Together these used 46 vCPU-hours."]}}